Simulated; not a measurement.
{"formula": "C11H11BrN2O2", "space_group": "P2_1", "property": "Bader charges", "method": {"name": "r²SCAN+rVV10, with Bader's analysis of the density", "program": "our DFT code", "known_error": "In our tests on over 100 crystals, our DFT code's and VASP's mean charges of an element differed by 0.01 e in the median, and by about 0.3 e at most, in perchlorates, where our DFT code's match a calculation with all the electrons."}, "notes": ["Sites are numbered by element in the order of the structure's list, and are given only where an element's atoms differ by 0.05 e or more.", "A Bader charge is not an oxidation state: in a salt it's usually smaller, and in an alloy it also counts how the atoms share the space.", "Our own script averages the atoms' charges, and gives any maximum of the density on a bond between two like atoms of a non-metal or metalloid to those atoms.", "The remaining notes are on the crystal's structure and ground state.", "In a crystal of molecules, the gap in r²SCAN+rVV10 was typically 35 to 45% narrower than by G₀W₀ in our tests."], "caution": "The crystal's structure or ground state is in some doubt; see the notes after the results.", "values": {"mean_charges_e": {"C": 0.33, "H": 0.15, "O": -1.27, "N": -1.3, "Br": -0.1}, "charges_of_unlike_sites_e": {"C1": -0.13, "C2": -0.01, "C3": 0.01, "C4": -0.03, "C5": 0.0, "C6": 0.33, "C7": -0.04, "C8": -0.01, "C9": 1.57, "C10": 1.54, "C11": 0.37, "H1": 0.51, "H2": 0.07, "H3": 0.09, "H4": 0.06, "H5": 0.06, "H6": 0.06, "H7": 0.5, "H8": 0.09, "H9": 0.07, "H10": 0.08, "H11": 0.06, "N1": -1.37, "N2": -1.24}, "mean_basin_volumes_Å3": {"C": 9.3, "H": 6.0, "O": 18.5, "N": 13.9, "Br": 37.9}}, "structure": {"cell": {"a": 4.878, "b": 11.568, "c": 9.77, "beta": 95.79}, "sites": [["C", "2a", 0.0044, 0.0122, 0.1786], ["C", "2a", 0.102, 0.2007, 0.098], ["C", "2a", 0.1665, 0.1112, 0.1902], ["C", "2a", 0.118, 0.691, 1.0035], ["C", "2a", 0.2137, 0.5, 0.9228], ["C", "2a", 0.2387, 0.5312, 0.3491], ["C", "2a", 0.3092, 0.4068, 0.4038], ["C", "2a", 0.275, 0.5906, 0.0155], ["C", "2a", 0.3563, 0.6219, 0.4511], ["C", "2a", 0.5042, 0.403, 0.2919], ["C", "2a", 0.4958, 0.0769, 0.8699], ["H", "2a", -0.0281, 0.6523, 0.5104], ["H", "2a", 0.0224, 0.5463, 0.313], ["H", "2a", 0.138, 0.3466, 0.3866], ["H", "2a", 0.2249, 0.2787, 0.1061], ["H", "2a", 0.1676, 0.7619, 0.074], ["H", "2a", 0.3381, 0.4221, 0.9289], ["H", "2a", 0.2444, 0.724, 0.6071], ["H", "2a", 0.3358, 0.1188, 0.2703], ["H", "2a", 0.3191, 0.0326, 0.9066], ["H", "2a", 0.4056, 0.4004, 0.5089], ["H", "2a", 0.4265, 0.1612, 0.829], ["O", "2a", 0.394, 0.1425, 0.5363], ["O", "2a", 0.3247, 0.8355, 0.7445], ["N", "2a", 0.1767, 0.6702, 0.5276], ["N", "2a", 0.4182, 0.5072, 0.2411], ["Br", "2a", 0.0798, 0.8904, 0.3085]], "relaxed_in": "r²SCAN+rVV10", "starting_structure": "a measured one from the Crystallography Open Database"}, "ground_state": {"method": "r²SCAN+rVV10", "program": "our DFT code", "energy_above_hull_meV_per_atom": 245, "magnetic_order": "none"}, "notes_on_the_results": {"notes": ["The remaining notes are on the crystal's structure and ground state.", "The crystal's relaxation moved far from the starting structure.", "Its volume ends 5% smaller and its cell's b ends 9% shorter than in the measured structure from which it began. The calculation leaves out thermal and zero-point expansion."]}, "run_times": {"this_property": ["Our DFT code, r²SCAN+rVV10 single point with Bader charges (54 atoms, 72 k-points): 71 s on 16 vCPUs (Intel Xeon)."]}}